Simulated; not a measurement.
{"formula": "Ac2HgO4", "space_group": "C2/m", "property": "Bader charges", "method": {"name": "r²SCAN, with Bader's analysis of the density", "program": "our DFT code", "known_error": "In our tests on over 100 crystals, our DFT code's and VASP's mean charges of an element differed by 0.01 e in the median, and by about 0.3 e at most, in perchlorates, where our DFT code's match a calculation with all the electrons."}, "notes": ["Sites are numbered by element in the order of the structure's list, and are given only where an element's atoms differ by 0.05 e or more.", "A Bader charge is not an oxidation state: in a salt it's usually smaller, and in an alloy it also counts how the atoms share the space.", "Our own script averages the atoms' charges, and gives any maximum of the density on a bond between two like atoms of a non-metal or metalloid to those atoms.", "The values leave out spin–orbit coupling.", "The remaining notes are on the crystal's structure and ground state.", "The gap in r²SCAN is typically 20 to 30% too narrow, by our tests."], "structure": {"cell": {"a": 14.458, "b": 4.087, "c": 10.606, "beta": 119.13}, "sites": [["Hg", "4i", 0.118, 0, 0.1628], ["Ac", "4i", 0.1592, 0, 0.798], ["Ac", "4i", 0.3805, 0, 0.5468], ["O", "4i", 0.0384, 0, 0.2707], ["O", "4i", 0.2044, 0, 0.0646], ["O", "4i", 0.2228, 0, 0.606], ["O", "4i", 0.4203, 0, 0.3446]], "relaxed_in": "r²SCAN", "starting_structure": "a calculated one from the Alexandria database"}, "values": {"mean_charges_e": {"Hg": 0.8, "Ac": 2.26, "O": -1.33}, "charges_of_unlike_sites_e": {"O1": -1.21, "O2": -1.21, "O3": -1.44, "O4": -1.45}, "mean_basin_volumes_Å3": {"Hg": 27.5, "Ac": 22.2, "O": 15.9}}, "ground_state": {"method": "r²SCAN", "program": "our DFT code", "energy_above_hull_meV_per_atom": 0, "magnetic_order": "none"}, "run_times": {"this_property": ["Our DFT code, r²SCAN single point with Bader charges (14 atoms, 144 k-points): 78 s on 4 vCPUs (Intel Xeon)."]}}